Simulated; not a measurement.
{"property": "core-level binding energies and their shifts (XPS)", "surface": "α-cristobalite SiO₂(101) with 4.9 single silanols per nm²", "species": "Al(NMe2)3 (tris(dimethylamido)aluminium), adsorbed whole. Its Al is bonded to 1 O of the surface. It accepts 2 hydrogen bonds.", "structure_from": "r²SCAN+rVV10 in our DFT code relaxed it, after a search with a learned potential. It's the lowest structure found in which the adsorbate stays whole, but the search also met a lower product of a reaction. In that functional it lies at -1.59 eV from the clean slab and the free adsorbate.", "series": ["Core levels after adsorption of compounds of Al on α-cristobalite SiO₂(101) with 4.9 single silanols per nm², changing the ligands", "Core levels after adsorption of the compounds M(NMe2)3 on α-cristobalite SiO₂(101) with 4.9 single silanols per nm², changing the central atom M", "Core levels after adsorption of Al(NMe2)3 on hydroxylated crystalline oxides, changing the oxide", "Core levels after adsorption of Al(NMe2)3 on hydroxylated SiO₂, changing its form and face", "Core levels after adsorption of Al(NMe2)3 on the metals, nitrides and oxides that meet in selective deposition, changing the surface"], "slab": "The slab was cut from the bulk crystal, with two sheets of tetrahedra. Its lowest layers are held at the bulk's places, and their cut bonds are capped with H. Its top was annealed with the learned potential PET-MAD-S 1.6, and r²SCAN+rVV10 then chose among several forms. Here its cell has 64 O, 32 Si, 34 H, Al, 6 C and 3 N in all, on 1.63 nm², which makes 0.61 of the added species per nm².", "definition": "A binding energy is the energy that takes one electron out of that atom's core shell, with the other electrons relaxed and the nuclei held, as in the main line of an X-ray photoelectron spectrum (XPS). It counts from the clean face's vacuum level, with the substrate's own lines held where they are on the clean face, as spectra are aligned in practice. A measured spectrum counts from the sample's Fermi level, and so lies several eV lower, so it's the distances between the lines here, the substrate's included, that compare with one. A shift is this line less the other, so that a positive one is a higher binding energy. Its initial-state part is the change in the depth of the shell's Kohn–Sham level without a hole, and its final-state part is the rest, which is negative where the hole is better screened. Satellites, multiplets and vibrations are left out.", "method": "Plane-wave PAW DFT in VASP 6.6.1, in r²SCAN, HSE06 and PBEsol, all on that one structure, with a cutoff of 450 eV, real-space projectors, Gaussian smearing of 0.05 eV, the Γ point, and the Coulomb kernel cut off across the vacuum. The PAW files are O, Si_GW, H, Al_GW, C and N_GW. Each energy is the difference of two self-consistent total energies, with and without the hole (ΔSCF). The hole is spherical and has no spin, and the rest of the core is frozen. The runs have no spin. The electron leaves the slab. Our own classical correction turns the thin slab, with a hole in every cell, into a thick solid with one hole. It treats the hole as a charge in a layered dielectric (after Komsa and Pasquarello, Phys. Rev. Lett. 110, 095505, 2013), whose permittivity is the slab's own answer to a field in r²SCAN. With a hole the bands' fillings are held, with few or no empty bands, so VASP's warnings of too few bands and of their order are expected. The energy is minimised until a step gains under 3 meV, or for at most 16 steps (twice, if those still gain over 30), in PBEsol from the ground state's orbitals, and then in each other functional from the last one's. That aims at the state which grows out of the ground state, though where the hole pulls an empty level down, electrons can drift into it. Charges are Bader's, from critic2, and count the hole's own. They're only a rough guide to a shift, since a hole makes its atom's basin swell, and the border between two atoms of one element moves easily. So a species' gain of Bader electrons overstates what the hole draws from the slab, most of all where its atom is bonded to the surface. A bond here is a distance within about 0.4 Å of the sum of two covalent radii.", "scale": "The calculation gives only differences, so each functional is made to match one measured line of each element, which no shift depends on: Al 2p3/2 at 72.7 eV from the Fermi level in aluminium (as given by Preobrajenski et al., 2021), with HSE06 made to match r²SCAN on AlCl3 gas instead; N 1s at 405.52 eV in NH3 gas (as given by Jana and Herbert, 2023); C 1s at 290.84 eV in CH4 gas (as given by Wang and Chong, 2025); O 1s at 539.9 eV in H2O gas (as given by Ozaki et al., 2016); Si 2p3/2 at 107.1 eV in SiH4 gas (our estimate from the 107.3 eV that Ozaki et al., 2016 give for Si 2p, which we take for the doublet's centre). ", "known_errors": "Our lab check was on OH, water and small molecules on oxides, half of them on TiO₂. r²SCAN missed 14 measured shifts between two lines of one element in one sample by 0.30 eV on average, or 11% of their mean size (HSE06 by 0.31 eV and PBEsol by 0.29 eV), and by 1.1 at most, and had the right sign in 14 of the 14 of 0.2 eV or more. It missed 4 distances between lines of unlike elements by 0.34 eV on average, or 0.16% (HSE06 by 0.26 eV and PBEsol by 0.53 eV), and by 0.5 at most. That met our own marks. It had no case like this one, with such a species on this sort of substrate, so these values' errors may be larger. The scale of Al is set in a metallic crystal, and carries over to other materials less well. On such scales r²SCAN's binding energies of gases were off from measurements by -0.1 to +0.1 eV for Sn, -1.2 to -0.3 eV for Ti, -1.1 to -0.3 eV for Cr, +0.3 to +0.4 eV for Fe and +0.2 to +0.9 eV for Co (at most 0.3%), and no other element was tested. A distance between such a line and another element's has that error too, and shifts between like compounds should be surer. On the molecules by which we chose the PAW files, r²SCAN's shifts differed on average from those of all-electron PySCF, whose whole core relaxes, by 0.15 eV for Al (6%; 6 molecules; 0.09 eV in the final-state part alone), 0.04 eV for N (1%; 8 molecules; 0.02 eV in the final-state part alone), 0.05 eV for C (1%; 10 molecules; 0.03 eV in the final-state part alone), 0.03 eV for O (2%; 8 molecules; 0.05 eV in the final-state part alone) and 0.18 eV for Si (7%; 6 molecules; 0.11 eV in the final-state part alone). In tests on a few insulators and semiconductors, a line moved by 0.03 eV on average and 0.16 at most with the holes twice as far apart, at the same coverage (21 holes, in PBEsol); by 0.03 eV on average and 0.10 at most with a thicker slab (9 holes, in PBEsol); by 0.01 eV on average and 0.08 at most with a finer k-mesh (15 holes, in PBEsol); by 0.03 eV on average and 0.13 at most with a cutoff of 600 eV and exact projectors (9 holes, in r²SCAN). Between our thin slabs of one compound, the distance of the substrate's own lines from each other varies by up to about 0.4 eV (0.7 in SrTiO₃). No shift of a surface species from a free molecule was checked against measurements, and such a one also has the error of the face's vacuum level. The lines are for this coverage, and include the field of the species in the other cells. In three PBEsol tests outside metals, a quarter of the coverage moved a line by 0.14 to 0.37 eV, or 14 to 27% of the species' change to the vacuum level. A line also depends on its structure: bonds 0.02 Å shorter moved one molecule's Hf 4f by 0.22 eV.", "substrate": {"about": "Its own lines are of a hole on one atom near the clean slab's middle, which is only 4 Å under its outermost atoms, moved by their initial-state shifts to the mean of that element's atoms there.", "binding_energy_eV": {"Si 2p3/2": {"r²SCAN": 108.64, "HSE06": 108.69, "PBEsol": 108.4}, "O 1s": {"r²SCAN": 537.97, "HSE06": 537.95, "PBEsol": 537.94}}, "electronic_permittivity_in_the_slab's_middle_in_r²SCAN": 2.2, "change_of_the_vacuum_level_from_the_clean_face's_in_r²SCAN_eV": -0.43}, "lines": [{"line": "Al 2p3/2", "atom": "Al1", "which_is": "Al in Al(NMe2)3, bonded to 3 N, and to O of the surface", "atoms_like_it_with_itself": 1, "bond_lengths_ang": {"N": [1.81, 1.84, 1.86], "surface O": [1.93]}, "height_over_the_clean_face's_outermost_heavy_atom_ang": 1.7, "binding_energy_eV": {"r²SCAN": 79.18, "HSE06": 79.14, "PBEsol": 79.02}, "shifts": [{"from": "free Al(NMe2)3's Al bonded to 3 N", "eV": {"r²SCAN": 0.5, "HSE06": 0.45, "PBEsol": 0.46}, "initial-state_part_in_r²SCAN_eV": 1.03, "final-state_part_in_r²SCAN_eV": -0.53}], "in_r²SCAN": {"bader_charge_without_and_with_the_hole_e": [2.42, 2.76], "species'_gain_of_bader_electrons_with_the_hole": 0.15, "correction_for_the_hole's_images_already_included_eV": 2.26}}, {"line": "N 1s", "atom": "N2", "which_is": "N in Al(NMe2)3, bonded to 2 C and Al", "atoms_like_it_with_itself": 1, "bond_lengths_ang": {"C": [1.45, 1.45], "Al": [1.81]}, "height_over_the_clean_face's_outermost_heavy_atom_ang": 2.8, "binding_energy_eV": {"r²SCAN": 403.23, "HSE06": 403.27, "PBEsol": 403.4}, "shifts": [{"from": "free Al(NMe2)3's N bonded to 2 C and Al", "eV": {"r²SCAN": -0.2, "HSE06": -0.18, "PBEsol": -0.2}, "initial-state_part_in_r²SCAN_eV": 0.28, "final-state_part_in_r²SCAN_eV": -0.48}], "in_r²SCAN": {"bader_charge_without_and_with_the_hole_e": [-1.49, -1.29], "species'_gain_of_bader_electrons_with_the_hole": 0.1, "correction_for_the_hole's_images_already_included_eV": 2.35}}, {"line": "N 1s", "atom": "N3", "which_is": "N in Al(NMe2)3, bonded to 2 C and Al", "atoms_like_it_with_itself": 2, "bond_lengths_ang": {"C": [1.47, 1.47], "Al": [1.86]}, "hydrogen_bonds": ["accepted from O, 1.68 Å from the H"], "height_over_the_clean_face's_outermost_heavy_atom_ang": 1.6, "binding_energy_eV": {"r²SCAN": 403.56, "HSE06": 403.59, "PBEsol": 403.71}, "shifts": [{"from": "free Al(NMe2)3's N bonded to 2 C and Al", "eV": {"r²SCAN": 0.12, "HSE06": 0.14, "PBEsol": 0.12}, "initial-state_part_in_r²SCAN_eV": 0.74, "final-state_part_in_r²SCAN_eV": -0.62}], "in_r²SCAN": {"bader_charge_without_and_with_the_hole_e": [-1.43, -1.27], "species'_gain_of_bader_electrons_with_the_hole": 0.12, "range_of_the_like_atoms'_initial-state_shifts_from_this_one_eV": [0.0, 0.07], "correction_for_the_hole's_images_already_included_eV": 2.24}}, {"line": "C 1s", "atom": "C4", "which_is": "C in Al(NMe2)3, bonded to 3 H and N", "atoms_like_it_with_itself": 6, "bond_lengths_ang": {"H": [1.09, 1.1, 1.1], "N": [1.46]}, "height_over_the_clean_face's_outermost_heavy_atom_ang": 1.8, "binding_energy_eV": {"r²SCAN": 290.84, "HSE06": 290.86, "PBEsol": 290.81}, "shifts": [{"from": "free Al(NMe2)3's C bonded to 3 H and N", "eV": {"r²SCAN": -0.2, "HSE06": -0.2, "PBEsol": -0.23}, "initial-state_part_in_r²SCAN_eV": 0.46, "final-state_part_in_r²SCAN_eV": -0.66}], "in_r²SCAN": {"bader_charge_without_and_with_the_hole_e": [0.35, -0.76], "species'_gain_of_bader_electrons_with_the_hole": 0.07, "range_of_the_like_atoms'_initial-state_shifts_from_this_one_eV": [-0.06, 0.16], "correction_for_the_hole's_images_already_included_eV": 2.25}}, {"line": "O 1s", "atom": "O5", "which_is": "surface O bonded to H and Si, and to Al of the species", "atoms_like_it_with_itself": 1, "bond_lengths_ang": {"H": [0.97], "Si": [1.68], "species Al": [1.93]}, "height_over_the_clean_face's_outermost_heavy_atom_ang": 0.1, "binding_energy_eV": {"r²SCAN": 539.97, "HSE06": 539.97, "PBEsol": 539.83}, "shifts": [{"from": "the substrate's own line", "eV": {"r²SCAN": 2.0, "HSE06": 2.02, "PBEsol": 1.89}, "initial-state_part_in_r²SCAN_eV": 1.85, "final-state_part_in_r²SCAN_eV": 0.15}], "in_r²SCAN": {"bader_charge_without_and_with_the_hole_e": [-1.51, -0.92], "correction_for_the_hole's_images_already_included_eV": 2.15}}], "agreement_of_the_functionals": {"shifts_whose_sign_they_agree_on": 5, "shifts_whose_sign_they_disagree_on": 0, "their_mean_span": "0.05 eV, or 9% of the shifts' mean size"}, "clean_face's_top_atoms'_binding_energies_in_r²SCAN_eV": ["O bonded to H and Si, 0.3 Å deep: 538.52", "O bonded to 2 Si, 1.3 Å deep: 538.13", "O bonded to 2 Si, 1.9 Å deep: 538.04", "O bonded to 2 Si, 2.9 Å deep: 537.98"], "structure": {"about": "In Å, with z along the outward normal. The atoms with lines are numbered, and the rest of the species and the slab's nearest atoms follow.", "cell_ang": [[12.857, 0.0, 0.0], [-2.052, 12.692, 0.0], [0.0, 0.0, 24.0]], "atoms": ["Al1 0.00 0.00 0.00", "N2 1.41 -0.41 1.06", "N3 -0.57 1.76 -0.14", "C4 -1.05 -2.64 0.07", "O5 0.97 -0.45 -1.60", "C -2.60 -0.96 0.84", "N -1.39 -1.21 0.06", "H -2.45 -1.12 1.92", "H -2.95 0.06 0.68", "H -3.40 -1.64 0.52", "H -0.15 -2.83 -0.51", "H -1.87 -3.21 -0.40", "H -0.91 -3.03 1.08", "C 0.40 2.74 -0.64", "C -1.05 2.24 1.16", "H 1.28 2.83 0.01", "H -0.05 3.73 -0.71", "H 0.75 2.48 -1.65", "H -1.60 3.19 1.04", "H -1.73 1.53 1.62", "H -0.22 2.43 1.87", "C 2.68 0.28 1.00", "C 1.26 -1.11 2.32", "H 2.81 0.79 0.04", "H 3.52 -0.42 1.11", "H 2.79 1.03 1.79", "H 0.28 -1.59 2.39", "H 1.35 -0.44 3.19", "H 2.02 -1.90 2.44", "H 1.67 -1.00 -1.21", "H -2.05 -1.02 -1.29", "Si 1.24 0.12 -3.17", "H -1.90 2.13 -1.09", "O 1.40 -4.14 -2.00", "O -0.12 0.89 -3.49", "O -2.65 -0.85 -2.13", "O 2.52 1.08 -3.06", "O -1.22 4.22 -3.06", "O 1.45 -1.11 -4.17", "O -2.69 2.55 -1.59", "O 1.30 4.37 -3.76", "H 2.32 -4.14 -1.69", "O -1.75 -2.95 -3.57", "Si -2.48 3.19 -3.04", "Si -0.17 4.98 -4.01", "O -2.91 -5.31 -3.03"]}, "run_times": ["the ground state of a slab in VASP, in PBEsol and then r²SCAN and then HSE06, with its answer to a field (140 atoms): 1,212 s on 16 vCPUs (Intel Xeon).", "a core hole of a slab in VASP, in PBEsol and then r²SCAN and then HSE06, 5 runs (140 atoms): 776 to 1,273 s each on 16 vCPUs (AMD EPYC, Intel Xeon)."]}